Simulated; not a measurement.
{"formula": "BAsO3", "space_group": "P-1", "property": "spin–orbit splittings at the band edges", "method": {"name": "r²SCAN with spin–orbit coupling", "program": "dft", "known_error": "In our tests on 11 semiconductors with no atom heavier than tellurium, r²SCAN's split-off energies were typically 5% under the measured ones (in Carrier and Wei, arXiv:cond-mat/0403409), while its gaps are usually too narrow, and its spin splittings have had only one test against measurement (Sakano et al., arXiv:1205.3005)."}, "notes": ["The bands, and so the gap, were made self-consistent with spin–orbit coupling, with no atom moved.", "The crystal has an inversion, which with time reversal keeps every level twofold, so no band's spins are split.", "Coordinates of k are in the reciprocal axes of the conventional cell.", "The remaining notes are on the crystal's structure and ground state.", "The gap in r²SCAN+rVV10 is typically 20 to 30% too narrow, by our tests."], "values": {"r²SCAN_gap_without_the_coupling_eV": 4.66, "r²SCAN_gap_with_the_coupling_eV": 4.65, "valence_top_at": "near k = (−0.02, 0.44, 0.21)", "conduction_bottom_at": "near k = (0.4, 0.03, 0.29)", "valence_spin_splitting_meV": 0, "valence_spin_splitting_coefficient_α_eV_Å": 0, "conduction_spin_splitting_meV": 0, "conduction_spin_splitting_coefficient_α_eV_Å": 0}, "structure": {"cell": {"a": 4.592, "b": 4.781, "c": 5.868, "alpha": 82.52, "beta": 75.18, "gamma": 87.81}, "sites": [["B", "2i", 0.2062, 0.0171, 0.2176], ["As", "2i", 0.2925, 0.3212, 0.7677], ["O", "2i", 0.0134, 0.7991, 0.3297], ["O", "2i", 0.1164, 0.2457, 0.0822], ["O", "2i", 0.497, 0.0069, 0.2392]], "relaxed_in": "r²SCAN+rVV10", "starting_structure": "a calculated one from the Alexandria database"}, "ground_state": {"method": "r²SCAN+rVV10", "program": "dft", "energy_above_hull_meV_per_atom": 59, "magnetic_order": "none"}, "notes_on_the_results": {"notes": ["Without the coupling, neither edge is a threefold level that lies clear of the other bands, so no split-off energy is given.", "The remaining notes are on the crystal's structure and ground state.", "Another structure of this formula, one from OQMD in space group P2_1/c, whose strongest bonds, judged by their lengths, form layers, lies 15 meV per atom below the crystal."]}, "run_times": {"this_property": ["r²SCAN single point (10 atoms, 75 k-points): 7 s on 4 vCPUs (AMD EPYC).", "r²SCAN single point (10 atoms, 320 k-points): 7 s on 16 vCPUs (AMD EPYC).", "r²SCAN single point with band energies (10 atoms, 75 k-points, bands at 276 k-points): 8 s on 16 vCPUs (AMD EPYC).", "r²SCAN single point with band energies, 2 runs (10 atoms, 75 k-points): 8 s (bands at 15 k-points) and 11 s (bands at 68 k-points) on 4 vCPUs (AMD EPYC).", "r²SCAN+SOC single point with band energies (10 atoms, 75 k-points, with a search for the band edges over many further k-points): 11 s on 16 vCPUs (AMD EPYC).", "Together these used 8.7 vCPU-minutes."]}}